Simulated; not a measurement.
{"formula": "CsBF4", "space_group": "Pnma", "property": "point defect", "of": {"defect": "Be on B's site"}, "method": {"name": "r²SCAN supercell at one k-point, searched from several starting structures in PBEsol, corrected for its size, and set against HSE06's band edges", "program": "VASP 6.6.1, with our DFT code for the band edges and the permittivity, and pydefect 0.10.1 for the correction", "known_error": "Twenty-four acceptors' levels were 0.26 eV from measured ones on average, and mostly too deep; formation energies were 0.5 eV off for Schottky and Frenkel pairs, nearly all in halides, and a like calculation of neutral oxygen vacancies was 0.8 eV off."}, "notes": ["Charges from +1 to −1 were calculated, in a supercell of 48 atoms whose images lie 9.5 Å apart. There, at one mean-value k-point, away from Γ, VASP relaxed ten defect structures with PBEsol, and then, with r²SCAN, the best at each charge that the defect held. A relaxation stops, often at its first step in the second functional, once it is predicted to gain under 4 meV more in the first or 8 meV in the second, and that gain is counted. One that runs out of steps may have up to 50 meV left. The size correction (after Kumagai and Oba) uses a static permittivity of 4.2 to 5.4 by axis.", "Only the nearest neighbours are listed, so longer bonds may be left out.", "The remaining notes are on the crystal's structure and ground state.", "The gap of a halide in r²SCAN is typically 25 to 35% too narrow, by our tests."], "caution": "Some of these results are doubtful; see the notes after them.", "structure": {"cell": {"a": 9.73, "b": 5.702, "c": 7.653}, "sites": [["Cs", "4c", 0.1967, 0.25, 0.1559], ["B", "4c", 0.0406, 0.25, 0.7047], ["F", "4c", 0.1237, 0.25, 0.556], ["F", "4c", 0.4013, 0.25, 0.8405], ["F", "8d", 0.0693, 0.0494, 0.806]], "relaxed_in": "r²SCAN", "starting_structure": "a measured one from the Crystallography Open Database"}, "values": {"stable_charges": null, "transition_levels": null, "formation_energy_with_fermi_level_at_valence_band_top_eV": null, "formation_energy_with_fermi_level_in_mid_gap_eV": null}, "ground_state": {"method": "r²SCAN", "program": "our DFT code", "energy_above_hull_meV_per_atom": 0, "magnetic_order": "none"}, "notes_on_the_results": {"notes": ["The band edges are HSE06's, by our DFT code, 10.0 eV apart. Aligned by the mean electrostatic potential, HSE06's valence-band top lies 1.15 eV below r²SCAN's, and its conduction-band bottom 0.16 eV above r²SCAN's, whose gap is 8.74 eV with the supercell's settings. Unless it is said below, a deep level stays put while those edges move, so its depth changes by that edge's shift.", "The defect's levels aren't settled, since at a charge of +1 a run didn't finish or didn't settle.", "The study goes on without counting those runs of the defect, so none of the numbers below is settled. As the Fermi level rises through the gap, the defect's charge goes from 0 to −1. (0/−1) lies 4.28 eV above the valence-band top and 5.76 eV below the conduction-band bottom: its hole traps itself on a pair of F that were 2.54 Å apart. That comes from the closed shell's own orbital, counted from the band edge, which avoids the self-interaction that spreads such a carrier. This level moves with that edge, so HSE06's shift is no part of its depth. A missing state could only deepen the acceptor level.", "At a charge of −1, it has 4 F at 1.56 Å, where B had 4 F at 1.40 Å. At a charge of 0 the defect has the trapped hole. It is shared by two F, which close from 2.54 to 1.98 Å and hold 51% and 47% of its orbital.", "Formation energy, not settled: −0.81 eV with the Fermi level in mid-gap (−0.07 eV at the valence-band top and −5.83 eV at the conduction-band bottom), under the conditions of growth that favour the defect most, with chemical potentials, counted from the elements at 0 K, of −8.45 eV for Be and −10.01 eV for B, in equilibrium with F₂ gas at 1000 K and 1 bar and solid CsBeF₃ from the Materials Project. Where the energy is below zero, the defect would form until it had moved the Fermi level.", "At a charge of 0 the defect can capture an electron from the conduction-band bottom, which frees 5.76 eV. Its luminescence isn't settled, since its levels aren't, so these numbers are only for information. The atoms then move, by 6.5 amu^½ Å in mass-weighted distance, and give 2.47 eV to phonons, so the emission peaks at 3.29 eV. Of that relaxation, 0.63 eV is the correction for the cell's size, mostly for the ions' polarisation beyond it. The motion and its forces are only those within the cell. By the forces that set off that motion, the phonons' mean energy is 65 meV, and so the Huang–Rhys factor is 38. That makes the band 0.95 eV wide at half its height in the cold, and 1.03 eV at 300 K. The two states' parabolas cross 1.1 eV up, which is the classical barrier to capture without light. Any error in HSE06's gap passes into these energies.", "At a charge of +1 at least one starting structure didn't settle, or rearranged the whole cell, and is left out.", "These further numbers aren't settled. A state at a charge of +1 isn't counted, since this method can't put a further, loosely held hole on the same footing as the trapped first one. If it is counted, then by r²SCAN's own states, at +1, 0 and −1, without the trapped one, (+1/0) lies 0.96 eV above the valence-band top.", "The remaining notes are on the crystal's structure and ground state.", "Learned potentials relaxed some other structures of this formula and put them higher, and DFT didn't calculate them, so one may still be lower."]}, "run_times": {"this_property": ["Our DFT code, r²SCAN single point (24 atoms, 24 k-points): 24 s on 4 vCPUs (Intel Xeon).", "Our DFT code, HSE06 single point (24 atoms, 18 k-points): 45 s on 16 vCPUs (AMD EPYC).", "Our DFT code, r²SCAN single point with band energies (24 atoms, 54 k-points, bands at 4 k-points): 34 s on 4 vCPUs (Intel Xeon).", "Our DFT code, r²SCAN DFPT Γ-point phonons, permittivity and Born charges with their ground state (24 atoms, 24 k-points, further k-points of its own for the field's response): 32 s on 16 vCPUs (AMD EPYC).", "pydefect, finite-size charge corrections, 14 runs: 2 to 4 s each on 4 vCPUs, summing to 34 s.", "Its runs, timed or not, include those on the perfect crystal, and any on an element, but not those behind its hull of competing phases."]}}